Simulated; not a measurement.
{"film": "amorphous InGaZnO₄ of low density (5.24 g/cm³)", "defect": "one added H", "method": "Plane-wave PAW DFT in VASP 6.6.1, with the potentials In_d, Ga_d_GW, Zn, O and H, at 450 eV, in a periodic amorphous cell of about 72 metal atoms, made self-consistent at the one k-point (¼, ¼, ¼). Each run begins with a rough one in PBEsol, which in a charged cell gives a BRMIX warning, as it starts from neutral atoms. Every run is a single point at a structure that r²SCAN relaxed in our DFT code, in a cell that a learned potential had quenched. A defect's structure is a minimum from a search about one site. It needn't be the lowest there, nor its charge the stable one. The cell has one defect for about 100 O, and a uniform background cancels any charge. Its O are matched to the perfect film's by the least movement, which also names any vacant site, and a distance from the defect is from the nearest of that site and its H. r²SCAN and LAK are meta-GGAs, and HSE06 is a screened hybrid. A quadrupole coupling, as NMR sees it, is C_Q = eQV_zz/h, where V_zz is the largest principal value in size of the electric field gradient at the nucleus, with the atoms at rest and no spin. η is that tensor's asymmetry, from 0 to 1, and near 1 the sign of C_Q means little. Q is 2.85783 for ²H, −25.58 for ¹⁷O, 772 for ¹¹⁵In, 107 for ⁷¹Ga and 122 for ⁶⁷Zn, in mb (Pyykkö, Mol. Phys. 116, 1328, 2018), the last good to 8%. The cores are frozen, so their polarisation is left out. The atoms described are any H, any hydroxyl's O, the nearest metal to any H on metal and, where electrons are trapped, the nearby metal or pair of metals whose spheres gain most s electrons in r²SCAN. Beside an H, those must also match the metals that hold the electrons in our DFT code. If that leaves no O or no metal, the most changed one is added, which is that within 4 Å whose 1s level the defect moves most, up or down. In, Ga and Zn count as bonded to O within 2.65, 2.35 and 2.5 Å, and to H within 2.45, 2.2 and 2.25, and H to O within 1.3.", "film's_making": "The film is modelled by 8 cubic, periodic and stoichiometric cells of 168 atoms, with no surface and no hydrogen of their own. A learned potential cooled each from a melt, at 10 K/ps from 1,900 to 700 K, in a swollen box that it then released, which left it less dense, with wider voids. r²SCAN relaxed the cells to zero pressure, though a cube keeps a shear stress of about 1 GPa, and aged them: it put a vacancy (neutral, and +2) or a proton at each O, or a hydride beside each metal atom, relaxed, undid that and relaxed again, and kept any form that was over 0.04 eV lower with no O–O or metal–metal bond. A wider search can still find lower ones. A sputtered or ALD film isn't made so, and its structure may differ.", "known_errors": "Against PySCF's r²SCAN with all electrons in 11 small molecules, the gradients at In, Ga and Zn were on average 10 to 12% too small with the usual potentials, and 2 to 4% with semicore ones, which free the next s and p shells. With either they were about 4% too small at O, and 3% too large at H. In four cells of amorphous InGaZnO₄, semicore potentials raised In's by 10%, Ga's by 9% and Zn's by 4%. No value here is corrected for that. In five defects' cells with the usual potentials, a cutoff of 600 eV or four k-points moved an element's in r²SCAN by under 1% on average. No larger cell was tried, and no second code has repeated a film.", "lab_check": "Against seven measured couplings of Zn, Ga and O in crystalline oxides and hydroxides, r²SCAN's median miss was 20%, which misses our bar of 15%, LAK's 20% and HSE06's 18%. r²SCAN's were 20 to 26% too small at three Ga, 43% at the one Zn, and up to 17% too large at three O. With semicore potentials, which we tried afterwards, its median miss was 18%. We found none at In or H, or in a film.", "series": "Quadrupole couplings: added H atoms in amorphous InGaZnO₄ of low density (5.24 g/cm³)", "cell": {"name": "cell 1, site 125", "atoms_with_no_defect": "In24 Ga24 Zn24 O96", "side_Å": 13.43, "film's_density_g/cm³": 5.24}, "charge": "−1", "hydrogen_is": "H on metal", "atoms_within_4_Å_of_the_defect_or_described_below,_by_their_numbers_in_this_cell,_xyz_in_Å": "H 168: 0.00 0.00 0.00; Ga 27: -0.06 1.51 -0.36; O 123: 1.46 -0.19 2.39; O 103: 1.34 2.41 0.56; O 83: -1.63 2.36 -0.05; O 160: 0.49 2.05 -2.04; O 125: -1.01 -0.38 -2.86; Zn 58: -0.35 -0.06 3.08; Zn 56: -0.55 -2.16 -2.25; Ga 43: 1.86 1.55 2.06; O 155: -3.17 -0.46 0.27; Zn 50: -2.83 1.34 1.00; O 157: -1.40 -2.93 -0.75; In 11: -2.43 -2.24 0.97; O 115: -1.44 -1.65 2.68; O 92: -1.90 1.16 2.84; Ga 44: -0.15 1.12 -3.45", "about_this_form": ["This form came from a search for H on metal, which usually isn't the lowest at this charge: in r²SCAN a hydroxyl beside a metal–metal bond is often lower."], "nuclei": [{"nucleus": "²H of atom 168", "is": "an H on metal", "neighbours_(and_how_many_O_each_metal_has)": "Ga at 1.56 Å (3 O); nearest O at 2.81 and 2.81 Å", "C_Q_MHz": {"r²SCAN": 0.075, "LAK": 0.078, "HSE06": 0.076}, "η": {"r²SCAN": 0.03, "LAK": 0.03, "HSE06": 0.04}}, {"nucleus": "¹⁷O of atom 83", "is": "the most changed O within 4 Å", "neighbours_(and_how_many_O_each_metal_has)": "Ga at 1.82 Å (3 O), Zn at 1.89 Å (4 O), Zn at 1.94 Å (4 O)", "from_the_defect_Å": 2.87, "in_the_perfect_film": "Ga at 1.79 Å (4 O), Zn at 1.91 Å (4 O), Zn at 1.96 Å (4 O)", "moved_from_there_Å": 0.15, "in_the_perfect_film_in_r²SCAN": {"C_Q_MHz": 4.73, "η": 0.99}, "C_Q_MHz": {"r²SCAN": 4.32, "LAK": 3.98, "HSE06": 4.52}, "η": {"r²SCAN": 0.25, "LAK": 0.29, "HSE06": 0.27}}, {"nucleus": "⁷¹Ga of atom 27", "is": "the nearest metal to an H on metal", "neighbours": "O at 1.82, 1.84 and 1.90 Å; H at 1.56 Å; nearest metal Zn at 3.09 Å", "from_the_defect_Å": 1.56, "in_the_perfect_film": "O at 1.77, 1.79, 1.85 and 1.93 Å; nearest metal Zn at 2.71 Å", "moved_from_there_Å": 1.22, "in_the_perfect_film_in_r²SCAN": {"C_Q_MHz": 22.2, "η": 0.91}, "C_Q_MHz": {"r²SCAN": -23.6, "LAK": 23.2, "HSE06": -24.3}, "η": {"r²SCAN": 0.99, "LAK": 0.99, "HSE06": 1.0}}], "other_atoms_within_4_Å": {"columns": "the atom (and its neighbours), its distance from the defect in Å, C_Q in MHz in the perfect film in r²SCAN, the same here in r²SCAN, LAK and HSE06, and η here in r²SCAN", "rows": ["O 123 (Ga2Zn) 2.81 5.18 5.66 5.29 5.84 0.23", "O 103 (InGa2) 2.81 4.62 4.85 4.49 5.08 0.09", "O 160 (Ga2Zn) 2.93 4.80 4.06 3.73 4.23 0.29", "O 125 (GaZn2) 3.06 5.86 5.73 5.46 5.85 0.53", "Zn 58 (4 O) 3.10 16.1 18.7 19.0 19.0 0.94", "Zn 56 (4 O) 3.16 23.0 22.7 23.3 23.1 0.42", "Ga 43 (4 O) 3.18 19.8 19.8 20.0 20.4 0.97", "O 155 (In2Zn) 3.21 5.07 5.07 4.67 5.31 0.47", "Zn 50 (4 O) 3.29 -16.7 -19.2 -19.3 -19.9 0.58", "O 157 (InGaZn) 3.33 4.73 4.48 4.02 4.71 0.12", "In 11 (5 O) 3.45 204 238 236 250 0.69", "O 115 (InGaZn) 3.47 5.42 5.40 5.01 5.61 0.61", "O 92 (GaZn3) 3.61 1.92 2.06 2.01 2.11 0.74", "Ga 44 (4 O) 3.63 18.8 17.9 18.0 18.7 0.50"]}, "run_times": ["r²SCAN ground state, with core levels and field gradients, in VASP, 2 runs (168 to 169 atoms): 638 to 1,159 s each on 16 vCPUs (AMD EPYC, Intel Xeon).", "LAK ground state, with core levels and field gradients, in VASP (169 atoms): 1,019 s on 16 vCPUs (AMD EPYC).", "HSE06 ground state, with core levels and field gradients, in VASP (169 atoms): 3,630 s on 16 vCPUs (Intel Xeon)."]}